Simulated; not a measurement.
{"formula": "Na4SnSi2Se6", "space_group": "C2", "property": "spin–orbit splittings at the band edges", "method": {"name": "r²SCAN with spin–orbit coupling", "program": "dft", "known_error": "In our tests on 11 semiconductors with no atom heavier than tellurium, r²SCAN's split-off energies were typically 5% under the measured ones (in Carrier and Wei, arXiv:cond-mat/0403409), while its gaps are usually too narrow, and its spin splittings have had only one test against measurement (Sakano et al., arXiv:1205.3005)."}, "notes": ["The bands, and so the gap, were made self-consistent with spin–orbit coupling, with no atom moved.", "Coordinates of k are in the reciprocal axes of the conventional cell.", "The remaining notes are on the crystal's structure and ground state.", "The gap in r²SCAN is typically 20 to 30% too narrow, by our tests.", "With spin–orbit coupling a gap in r²SCAN is usually too narrow, so it needn't be nearer the real one than the gap without."], "structure": {"cell": {"a": 7.045, "b": 12.192, "c": 7.917, "beta": 107.39}, "sites": [["Na", "2a", 0, 0, 0], ["Na", "2a", 0, 0.3246, 0], ["Na", "2a", 0, 0.6518, 0], ["Na", "2b", 0, 0.4917, 0.5], ["Sn", "2b", 0, 0.1609, 0.5], ["Si", "4c", 0.0502, 0.8256, 0.6541], ["Se", "4c", 0.228, 0.8243, 0.255], ["Se", "4c", 0.237, 0.671, 0.7446], ["Se", "4c", 0.2351, 0.9803, 0.7472]], "relaxed_in": "r²SCAN", "starting_structure": "a guess, made by putting other elements into another crystal's structure, and relaxing or resizing it with learned potentials"}, "values": {"r²SCAN_gap_without_the_coupling_eV": 2.01, "r²SCAN_gap_with_the_coupling_eV": 1.89, "valence_top_at": "near k = (0.16, 0.15, 0.41)", "conduction_bottom_at": "near k = (0.31, 1, −0.19)", "valence_spin_splitting_meV": 31, "conduction_spin_splitting_meV": 160}, "ground_state": {"method": "r²SCAN", "program": "dft", "energy_above_hull_meV_per_atom": 0, "magnetic_order": "none"}, "notes_on_the_results": {"notes": ["Without the coupling, neither edge is a threefold level that lies clear of the other bands, so no split-off energy is given.", "Spins at the valence edge: the band's two branches lie 31 meV apart. The edge lies 0.167 Å⁻¹ from the zone-boundary point k = (0, 0, 0.5), where time reversal makes them meet, and 42 meV higher than the band there. That is more than the splitting, so the edge has been moved by something else, and no linear coefficient describes it. Close to that point the band's branches part by 2αk, with α of 0.11 eV Å roughly across [2 0 3] and under 0.05 along it, which doesn't count as the edge's.", "Spins at the conduction edge: the band's two branches lie 164 meV apart, with their spins roughly along [1 0 3]. The edge is a valley away from the k-points at which time reversal makes them meet, so it has no linear coefficient. Of such points the band comes nearest to the edge at the zone-boundary point k = (0, 0, 0.5), 179 meV higher, near which its branches part by 2αk, with α of 0.13 eV Å roughly along [1 0 −3] and next to nothing across it."]}, "run_times": {"this_property": ["r²SCAN+SOC single point with band energies (13 atoms, 30 k-points, with a search for the band edges over many further k-points): 96 s on 16 vCPUs (Intel Xeon)."]}}